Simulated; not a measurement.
{"formula": "CuZnPdO4", "space_group": "Imma", "property": "band gap and magnetic moments under pressure", "method": {"name": "r²SCAN, from cells of slightly less and more volume with the shape and atoms relaxed, at 0 K", "program": "dft", "known_error": "In our tests of r²SCAN on nine mostly stiff crystals without moments, the gap's dE/d ln V was on average 1.0 eV from the measured one and its dE/dP 7 meV per GPa, though a soft crystal's error per GPa can be many times that, and those tests say nothing of a magnet's slopes."}, "notes": ["The remaining notes are on the crystal's structure and ground state.", "r²SCAN binds monovalent Cu in oxides too weakly against divalent Cu and the metal, by about 0.1 eV for each Cu atom in our test against measurement. So it makes Cu₂O unstable against CuO and Cu, though the real one is stable.", "r²SCAN can choose the wrong magnetic order, or give one to a crystal that really has none."], "caution": "Some of these results are doubtful; see the notes after them.", "structure": {"cell": {"a": 5.684, "b": 5.952, "c": 9.02}, "sites": [["Cu", "4c", 0.25, 0.25, 0.25], ["Zn", "4e", 0, 0.25, 0.6577], ["Pd", "4a", 0, 0, 0], ["O", "8h", 0, 0.0277, 0.2226], ["O", "8i", 0.2358, 0.25, 0.9856]], "relaxed_in": "r²SCAN", "starting_structure": "a calculated one from the Alexandria database"}, "values": {"gap_slope_with_pressure_meV_per_GPa": -5.3, "gap_slope_with_log_volume_eV": 0.89, "least_direct_gap_slope_with_log_volume_eV": 0.52, "log_moment_slope_with_log_volume": 0.02, "hydrostatic_bulk_modulus_GPa": 168}, "ground_state": {"method": "r²SCAN", "program": "dft", "energy_above_hull_meV_per_atom": 1, "band_gap_eV": 0.33, "magnetic_order": "antiferromagnetic"}, "notes_on_the_results": {"notes": ["With 1% less and more volume (steps of 0.01 in ln V), and the shape and atoms relaxed, in the same magnetic order, the pressure changes by +1.72 and −1.64 GPa, which is a bulk modulus of 168 GPa. Each 1% of volume changes a by 0.35%, b by 0.26% and c by 0.39%.", "The r²SCAN gap changes by −9 meV when squeezed and by +9 meV when stretched, so dE/d ln V is 0.89 eV and dE/dP is −5.3 meV per GPa.", "The least direct gap changes by −5 meV when squeezed and by +5 meV when stretched, so its dE/d ln V is 0.52 eV and its dE/dP is −3.1 meV per GPa.", "The integral of the spin density's size, which is 0.14 μB per atom, changes by −0.02% when squeezed and by +0.02% when stretched, so d ln m/d ln V is 0.02.", "A slope of under 1 eV in the volume is within the method's error, so even its sign is unsure.", "The remaining notes are on the crystal's structure and ground state.", "Without a U, the gap in r²SCAN of a compound with moments on an open d shell can be several times too narrow."]}, "run_times": {"this_property": ["r²SCAN relaxation in a fixed cell, 7 runs (28 atoms, 128 k-points, spin-polarised): from 61 s (2 steps) to 2.0 min (5 steps) on 16 vCPUs (AMD EPYC), summing to 10 min.", "r²SCAN single point with band energies, 3 runs (28 atoms, 128 k-points, bands at 53 k-points, spin-polarised): 60 to 74 s each on 16 vCPUs (AMD EPYC), summing to 3.2 min.", "Together these used 3.6 vCPU-hours."]}}